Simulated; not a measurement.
{"formula": "Pd8Te2Se", "space_group": "C2/m", "property": "electric field gradients and quadrupole couplings", "method": {"name": "r²SCAN", "program": "dft", "known_error": "In our tests on 74 crystals, 83 quadrupole couplings of various elements lay typically 10% from the measured ones, and within 25% four times in five, though small ones can be far off."}, "notes": ["The gradients are for atoms at rest. Vzz is the tensor's principal value of largest size. A site's number counts its element's sites in the structure's order.", "Spin–orbit coupling is left out, which can move the gradients at and beside Te. In our tests it moved some heavy elements' by next to nothing, and Bi's in Bi₂Se₃ by over half."], "caution": "Some of these results are doubtful; see the notes after them.", "structure": {"cell": {"a": 14.081, "b": 4.349, "c": 7.008, "beta": 119.01}, "sites": [["Pd", "4i", 0.0732, 0, 0.4161], ["Pd", "4i", 0.1769, 0, 0.9038], ["Pd", "4i", 0.3071, 0, 0.6826], ["Pd", "4i", 0.4572, 0, 0.1456], ["Te", "4i", 0.3284, 0, 0.3321], ["Se", "2a", 0, 0, 0]], "relaxed_in": "r²SCAN", "starting_structure": "a calculated one from the Alexandria database"}, "values": {"sites": {"Pd1": {"Vzz_1e21_V_per_m2": null}, "Pd2": {"Vzz_1e21_V_per_m2": null}, "Pd3": {"Vzz_1e21_V_per_m2": null}, "Pd4": {"Vzz_1e21_V_per_m2": null}, "Te": {"Vzz_1e21_V_per_m2": 5.51, "asymmetry": 0.3}, "Se": {"Vzz_1e21_V_per_m2": -12.6, "asymmetry": 0.12, "Vzz_axis": "at 59° to its shortest bond (to Pd)"}}}, "ground_state": {"method": "r²SCAN", "program": "dft", "energy_above_hull_meV_per_atom": 48, "magnetic_order": "none"}, "notes_on_the_results": {"notes": ["In 10²¹ V/m², Vzz comes out as −6.57 (asymmetry 0.15) at Pd1, −2.84 (asymmetry 0.52) at Pd2, −3.91 (asymmetry 0.30) at Pd3 and −4.09 (asymmetry 0.11) at Pd4. That isn't given as a value, since it's what is left of large parts that cancel, on which our codes have disagreed.", "By Löwdin's projections, Se's p orbital along the axis of Vzz holds 1.52 electrons, and the two across it 1.39 each on average. These counts move charge from anions to cations, so they compare only between sites with like neighbours, and to about 0.03 electron. In our tests an imbalance of under 0.2 electron followed the gradient poorly.", "At Te, a coarser mesh of k-points may change the gradient by up to a quarter, or by 0.04 × 10²¹ V/m² where it is small."]}, "run_times": {"this_property": ["r²SCAN single point with electric field gradients, 2 runs (11 atoms): 14 s (480 k-points) and 25 s (1,125 k-points) on 16 vCPUs (AMD EPYC).", "r²SCAN single point (11 atoms, 480 k-points): 22 s on 16 vCPUs (AMD EPYC).", "Together these used 16 vCPU-minutes."]}}